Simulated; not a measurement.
{"formula": "RbSc5Te8", "space_group": "C2/m", "property": "band gap", "method": {"name": "HSE06, without phonons or spin–orbit coupling, but for the values that name the coupling", "program": "dft"}, "notes": ["HSE06's band edges were sought on its k-mesh, at points where the ground state's bands lie at or near their edges, and where its own levels pointed to a narrower gap. So a place that symmetry doesn't fix is usually taken from those bands, and is only rough.", "The change that spin–orbit coupling makes to the gap is from HSE06 made self-consistent with it.", "In our tests on 16 gaps under 4 eV, HSE06 with the coupling was 0.2 eV narrower than measured on average, and it can be 1 eV narrower in an ionic crystal.", "Coordinates of k are in the reciprocal axes of the conventional cell."], "values": {"band_gap_eV": 0.98, "gap_type": "indirect", "valence_top_at": "Γ", "conduction_bottom_at": "zone-boundary point k = (1, 0, 0)", "least_direct_gap_eV": 1.17, "least_direct_gap_at": "near k = (0.18, 0, −0.01)", "band_gap_with_spin_orbit_eV": 0.7, "least_direct_gap_with_spin_orbit_eV": 0.9}, "structure": {"cell": {"a": 21.342, "b": 4.149, "c": 10.239, "beta": 104.3}, "sites": [["Rb", "2a", 0, 0, 0], ["Sc", "2d", 0, 0.5, 0.5], ["Sc", "4i", 0.1557, 0, 0.4766], ["Sc", "4i", 0.2052, 0, 0.845], ["Te", "4i", 0.0749, 0, 0.6659], ["Te", "4i", 0.2623, 0, 0.3415], ["Te", "4i", 0.3361, 0, 0.0015], ["Te", "4i", 0.4156, 0, 0.6865]], "relaxed_in": "r²SCAN+rVV10", "starting_structure": "a calculated one from the Materials Project"}, "ground_state": {"method": "r²SCAN+rVV10", "program": "dft", "energy_above_hull_meV_per_atom": 0, "band_gap_eV": 0.59, "band_gap_with_spin_orbit_eV": 0.34, "magnetic_order": "none"}, "notes_on_the_results": {"on_the_method": {"known_error": "In our tests on 27 semiconductors to which it gave under 1 eV, HSE06 missed the measured gap by 0.2 eV on average."}}, "run_times": {"this_property": ["HSE06 single point with band energies (14 atoms, 60 k-points, bands at 4 k-points): 29 s on 32 vCPUs (AMD EPYC).", "HSE06 single point with band energies (14 atoms, 10 k-points, bands at 3 k-points): 26 s on 16 vCPUs (AMD EPYC).", "HSE06+SOC single point with band energies (14 atoms, 10 k-points, bands at 3 k-points): 84 s on 32 vCPUs (AMD EPYC).", "Together these used 67 vCPU-minutes."]}}